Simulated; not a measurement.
{"formula": "Pt12InSn3", "space_group": "P4/mmm", "property": "optical response and colour of a metal", "method": {"name": "r²SCAN", "program": "dft", "known_error": "In our tests on 21 metals, its reflectance near 633 nm missed the measured one by 4 percentage points in the median, but by 19 to 28 in copper, TiN and AuAl₂, and in an earlier test by 38 in VN."}, "notes": ["The spectrum is that of independent particles, without local fields or spin–orbit coupling. The free electrons' damping isn't calculated, but taken as 0.1 eV. The transitions between bands are smeared by 0.1 eV, and their lifetimes, which would smooth peaks and dips, are left out.", "A reflectance is a flat surface's at normal incidence, and the colour is that of its mirror reflection in daylight. They and ε are means over polarisations. The film is free-standing and has that mean ε, and the sunlight is AM1.5G. The sphere is far smaller than the wavelength, and a value for a range is a mean over photon energy.", "The lowest plasmon is taken as the first energy at which ε₁ rises through zero with an ε₂ under 2, or under 5 if that zero is sharp. The strongest peak of energy loss can lie far higher. Over 8 eV ε₁ often grazes zero, so the plasmon can be many eV wide, and another zero could have counted. Its energy hasn't been tested against measurement."], "values": {"unscreened_plasma_energy_of_free_electrons_eV": 2.26, "least_unscreened_plasma_energy_over_polarisations_eV": 2.05, "polarisation_of_plasmon_and_onset": "across c", "lowest_plasmon_eV": 19.83, "interband_onset_eV": null, "reflectance_percent": {"450 nm": 60, "550 nm": 65, "633 nm": 63, "650 nm": 63}, "permittivity_at_633_nm": {"ε1": 9.0, "ε2": 45}, "interband_ε2": {"0.5 eV": 10, "0.75 eV": 16, "1 eV": 25, "1.25 eV": 33, "1.5 eV": 36, "2 eV": 44, "3 eV": 17, "5 eV": 7.6}, "colour_CIELAB": {"L*": 84, "a*": -3, "b*": 3, "C*": 4}, "sunlight_absorbed_by_an_opaque_piece_percent": 40, "daylight_through_a_10_nm_film_percent": 10, "width_of_hyperbolic_range_eV": 0.0, "absorption_of_a_small_sphere_in_water_um2_per_um3": {"400 to 700 nm": 10, "700 to 1350 nm": 2.1}, "mean_interband_ε2_from_800_to_2500_nm": 25}, "structure": {"cell": {"a": 4.023, "c": 16.08}, "sites": [["Pt", "1a", 0, 0, 0], ["Pt", "1b", 0, 0, 0.5], ["Pt", "2g", 0, 0, 0.2511], ["Pt", "4i", 0, 0.5, 0.1252], ["Pt", "4i", 0, 0.5, 0.375], ["In", "1c", 0.5, 0.5, 0], ["Sn", "1d", 0.5, 0.5, 0.5], ["Sn", "2h", 0.5, 0.5, 0.2474]], "relaxed_in": "r²SCAN", "starting_structure": "a calculated one from the Alexandria database"}, "ground_state": {"method": "r²SCAN", "program": "dft", "energy_above_hull_meV_per_atom": 0, "magnetic_order": "none"}, "notes_on_the_results": {"notes": ["The free electrons' plasma energy is 2.26 eV (2.4 across c and 2.1 along c). The plasmon is given for light polarised across c, where the crystal conducts best. That polarisation's ε₁ first rises through zero at 0.36 eV, but with an ε₂ of 24 that is too damped to count as a plasmon. The lowest zero that is sharp, or has little loss, is the plasmon at 19.83 eV.", "Up to 8 eV, the mean ε₂ of the transitions between bands has a local peak of 44 at 1.8 eV. For light polarised across c, the ε₂ of the transitions between bands is already over 1 at 0.3 eV, the lowest energy that is looked at, so no onset is given. A clear window, in which it stays under 1 just above the plasmon, is looked for only where the plasmon lies under 5 eV.", "The absorption of a small sphere of it in water has no strong, clear peak between 0.5 and 5 eV, but rises to 62 μm² per μm³ by 5 eV. The sphere's plasmon needs ε₁ near −3.5 and a small ε₂.", "From 6.41 eV to 6.53 eV, ε₁ is negative for one polarisation and positive for another, and that is the widest of several such stretches. But to count as hyperbolic it has to be larger in size than ε₂ in both, and no such range is 0.05 eV wide. Within that stretch it comes nearest at 6.44 eV, where ε is 0.15 + 7.6i across c and −0.15 + 7.9i along c."]}, "run_times": {"this_property": ["r²SCAN single point with independent-particle optics (16 atoms, 256 k-points, 128-point k-mesh for the optics, 276 bands, k·p interpolation between the k-points): 5.7 min on 4 vCPUs (Intel Xeon)."]}}